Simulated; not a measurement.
{"formula": "Au2O(SeO3)2", "space_group": "Pba2", "property": "point defect", "of": {"defect": "F on O's site", "site": ["O", "2a", 0, 0, 0.6879]}, "method": {"name": "DD-RSH-CAM supercell at one k-point, with the atoms held where r²SCAN+rVV10 left them after a search in PBEsol, and corrected for its size", "program": "VASP 6.6.1, with our DFT code for the band gap and the permittivities, and pydefect 0.10.1 for the correction", "known_error": "Seventeen donors' levels were 0.19 eV from measured ones on average, but the six deeper than 0.1 eV were 0.4 off and the worst 1.7."}, "notes": ["Charges from +1 to −3 were calculated, in a supercell of 88 atoms whose images lie 10.5 Å apart. There, at one mean-value k-point, away from Γ, VASP relaxed 24 defect structures with PBEsol, and then, with r²SCAN+rVV10, the best at each charge that the defect held. A relaxation stops, often at its first step in the second functional, once it is predicted to gain under 4 meV more in the first or 8 meV in the second, and that gain is counted. One that runs out of steps may have up to 50 meV left. The size correction (after Kumagai and Oba) uses a static permittivity of 4.3 to 9.6 by axis. Of three sites it is on the one that is lowest at a charge of +1, by 0.40 and 0.43 eV in PBEsol. Its other charges were started only there, and on another site its levels may differ. Of the four sites that O has, only three were calculated.", "The study in r²SCAN has these doubts. A charge more negative than −1 would be unusual for this defect, and isn't counted. Its last electrons may be trapped on the host's atoms beside it. Whether a charge more negative than −1 is stable isn't known, since that turns on an energy that this method can't give. The hybrid ran only on its structures, so a level beside a charge of −2 isn't settled here either.", "The remaining notes are on the crystal's structure and ground state.", "In our tests on compounds of Rh, Ir, Pd, Pt or Au with oxygen or a halogen, the gap in r²SCAN+rVV10 was typically 30 to 50% narrower than HSE06's, which may itself be too wide."], "caution": "Some of these results are doubtful; see the notes after them.", "values": {"host_band_gap_eV": 4.16, "stable_charges": [1, 0, -1], "further_charges_may_be_stable": true, "transition_levels": [{"charges": "+1/0", "above_valence_band_eV": 2.21, "below_conduction_band_eV": 1.94}, {"charges": "0/-1", "above_valence_band_eV": 3.06, "below_conduction_band_eV": 1.1}]}, "structure": {"cell": {"a": 6.911, "b": 11.419, "c": 3.977}, "sites": [["Au", "4c", 0.1927, 0.0645, 0], ["Se", "4c", 0.1059, 0.3271, 0.2644], ["O", "2a", 0, 0, 0.6879], ["O", "4c", 0.0324, 0.2107, 0.0148], ["O", "4c", 0.1223, 0.6247, 0.3614], ["O", "4c", 0.1587, 0.4173, 0.9298]], "relaxed_in": "r²SCAN+rVV10", "starting_structure": "a calculated one from the Materials Project"}, "ground_state": {"method": "r²SCAN+rVV10", "program": "our DFT code", "energy_above_hull_meV_per_atom": 5, "magnetic_order": "none"}, "notes_on_the_results": {"notes": ["VASP then ran DD-RSH-CAM on five of the defect's structures and on the perfect cell, with the atoms held. Those are the states that were stable in r²SCAN or might become so, and the hybrid hasn't tested any other charge. The valence-band top is the perfect cell's highest level, moved by r²SCAN's step from its k-point to the true top, and the gap of 4.2 eV is DD-RSH-CAM's by our DFT code. These values leave out spin–orbit coupling, which widens the ground state's gap by 0.03 eV. DD-RSH-CAM's share of exact exchange falls from 100% at short range to 20% at long range, which is the inverse of the crystal's electronic permittivity, and is half way between at 0.4 Å. Where a band edge is made of d levels whose shell isn't full, DD-RSH-CAM's gap can be far too wide: by 1 to 3 eV in the monoxides from MnO to NiO (Liu et al., 2020, J. Phys.: Condens. Matter 32, 015502). In our tests it is 0.7 eV too wide in TiO₂, whose shell is empty, and in LiCoO₂, whose cobalt has no moment, it is 6.5 eV where HSE06 gives 4.2.", "As the Fermi level rises through the gap, the defect's charge seems to go from +1 to 0, then −1, then −2. (+1/0) lies 2.21 eV above the valence-band top and 1.94 eV below the conduction-band bottom. (0/−1) lies 3.06 eV above the valence-band top and 1.10 eV below the conduction-band bottom. (−1/−2) isn't settled, and came out 4.13 eV above the valence-band top and 0.03 eV below the conduction-band bottom.", "Counting from the valence-band top, the study from r²SCAN+rVV10's energies, in HSE06's gap of 3.0 eV, has (+1/0) at 1.64 eV; (0/−1) at 2.38 eV; (−1/−2) at 2.86 eV. That puts (+1/0) 1.36 eV, (0/−1) 0.62 eV and (−1/−2) 0.14 eV below HSE06's conduction-band bottom. Not all of that study's levels are settled.", "At a charge of +1, it has 2 Au at 2.07 Å, where O had 2 Au at 1.96 Å. At a charge of 0, with one unpaired electron and 57% of the atoms' spin on one Au, it has 2 Au at 2.01 to 2.31 Å, where O had 2 Au at 1.96 Å, and lies 0.3 Å off the site. At a charge of −1, with two unpaired electrons and 58% of the atoms' spin on two Au, it has 2 Au at 2.24 Å, where O had 2 Au at 1.96 Å, and lies 0.4 Å off the site. At a charge of −2, with one unpaired electron and 65% of the atoms' spin on two Au, it has 1 Se at 2.08 Å, 2 O at 2.47 to 2.50 Å and 1 Au at 2.69 Å, where O had 2 Au at 1.96 Å (of which 2 Au are now 2.80 to 3.41 Å away), and lies 2.0 Å off the site.", "At a charge of −3, DD-RSH-CAM leaves a force of 1.0 eV/Å, net of any in the perfect cell, on an atom of a localised state that misses being stable by 0.31 eV, so that state might gain up to some tenths of an eV by relaxing.", "That near the conduction-band bottom, and at so high a charge, (−1/−2) may not lie in the gap at all, given the error of the correction for the cell's size.", "Each charge's spin was chosen at a k-point that splits degenerate levels, and in PBEsol unless another came close there, so a higher one may be the true one. At a charge of −2 it has moved so far that it is really an interstitial beside a vacancy. Only the nearest neighbours are listed, so longer bonds may be left out."]}, "run_times": {"this_property": ["Our DFT code, r²SCAN DFPT permittivity and Born charges with their ground state (22 atoms, 48 k-points, further k-points of its own for the field's response): 75 s on 16 vCPUs (AMD EPYC).", "Our DFT code, RPA@r²SCAN dielectric matrix at one q-point with its ground state (22 atoms, 2 k-points, 1,309 empty bands, 150 eV screening cutoff): 31 s on 16 vCPUs (AMD EPYC).", "Our DFT code, DD-RSH-CAM single point (22 atoms, 30 k-points): 1.9 min on 16 vCPUs (AMD EPYC).", "Our DFT code, DD-RSH-CAM's screened stand-in single point with band energies (22 atoms, 30 k-points, bands at 2 k-points): 2.2 min on 16 vCPUs (AMD EPYC).", "Our DFT code, r²SCAN single point, 2 runs (22 atoms): 20 s (30 k-points) and 49 s (120 k-points) on 4 vCPUs (AMD EPYC).", "Our DFT code, r²SCAN single point with band energies (22 atoms, 30 k-points, bands at 72 k-points): 19 s on 16 vCPUs (AMD EPYC).", "Our DFT code, r²SCAN single point with band energies, 3 runs (22 atoms): from 22 s (30 k-points, bands at 8 k-points) to 32 s (30 k-points, bands at 26 k-points) on 4 vCPUs (AMD EPYC), summing to 81 s.", "Our DFT code, HSE06 single point with band energies (22 atoms, 30 k-points, bands at 2 k-points): 1.9 min on 16 vCPUs (AMD EPYC).", "Our DFT code, r²SCAN DFPT Γ-point phonons, permittivity and Born charges with their ground state (22 atoms, 48 k-points, further k-points of its own for the field's response): 12 min on 4 vCPUs (Intel Xeon Platinum 8124M).", "pydefect, finite-size charge corrections, 30 runs: 2 to 3 s each on 4 vCPUs, summing to 64 s.", "Its runs, timed or not, include those on the perfect crystal, and the semilocal search for the defect's structures."]}}